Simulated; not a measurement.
{"formula": "ZnInGaTe3S", "space_group": "P1", "property": "dielectric response", "method": {"name": "r²SCAN perturbation theory for the field, and r²SCAN+rVV10 finite displacements for the vibrations, at 0 K", "program": "dft", "known_error": "In our tests against measurements, in r²SCAN, electronic permittivities of main-group and closed-shell compounds were typically 4% too high (65 crystals), and static ones under 20 were 4% off (85, mostly measured at room temperature)."}, "notes": ["In our tests on crystals that have gaps under 1.5 eV and no Pb or Bi, the electronic permittivity was up to 40% off.", "The indices and the reflectance, at normal incidence, hold well below the gap and above the vibrations, and the polarisability is by Clausius and Mossotti's relation. A single permittivity is a mean over directions, and the single index and the reflectance follow from the mean electronic permittivity. The principal indices are listed lowest first, and the birefringence is their spread.", "Tensors have x along a and y in the plane of a and b, and a Born tensor is that of the atom at its site's listed position, with a row for each direction of the field. An element's sites are numbered in the structure's order.", "The listed frequencies are harmonic, at Γ and transverse, with each degenerate set given once. Stability away from Γ wasn't calculated.", "The static permittivity is for a cell that keeps its shape, so it leaves out any part from a piezoelectric strain.", "The values leave out spin–orbit coupling.", "The remaining notes are on the crystal's structure and ground state.", "The gap in r²SCAN+rVV10 is typically 20 to 30% too narrow, by our tests.", "With spin–orbit coupling a gap in r²SCAN+rVV10 is usually too narrow, so it needn't be nearer the real one than the gap without."], "values": {"static_permittivity": 11.1, "electronic_permittivity": 8.03, "ionic_permittivity": 3.11, "refractive_index": 2.83, "principal_refractive_indices": [2.781, 2.823, 2.898], "birefringence": 0.117, "reflectance_below_the_gap": 0.229, "electronic_polarisability_Å3_per_formula_unit": 34.6, "static_permittivity_tensor": [[10.9, -0.3, 0.1], [-0.3, 11.2, 0], [0.1, 0, 11.3]], "electronic_permittivity_tensor": [[7.96, -0.03, 0.19], [-0.03, 8.08, -0.27], [0.19, -0.27, 8.06]], "born_charges_e": [{"site": "Zn", "mean": 2.09, "tensor": [[2.21, 0.32, 0.04], [-0.35, 2.08, -0.01], [-0.12, -0.1, 1.98]]}, {"site": "In", "mean": 2.82, "tensor": [[2.77, -0.55, 0.04], [0.43, 2.95, -0.02], [0.09, 0.14, 2.73]]}, {"site": "Ga", "mean": 2.58, "tensor": [[2.42, 0.24, 0], [-0.22, 2.44, 0], [0.03, 0.02, 2.88]]}, {"site": "Te1", "mean": -1.63, "tensor": [[-1.77, 0.35, -0.45], [0.44, -1.51, -0.7], [-0.35, -0.56, -1.61]]}, {"site": "Te2", "mean": -1.67, "tensor": [[-1.73, 0.4, 0.52], [0.42, -1.63, 0.33], [0.31, 0.25, -1.66]]}, {"site": "Te3", "mean": -1.65, "tensor": [[-1.54, -0.37, 0.3], [-0.36, -1.75, -0.16], [0.55, -0.41, -1.65]]}, {"site": "S", "mean": -2.54, "tensor": [[-2.37, -0.39, -0.46], [-0.36, -2.58, 0.56], [-0.51, 0.65, -2.67]]}], "infrared_active_frequencies_cm-1": [58, 66, 70, 78, 86, 100, 136, 146, 160, 164, 172, 175, 179, 189, 214, 235, 292, 313], "permittivity_that_each_adds": [0.09, 0.22, 0.07, 0.02, 0.01, 0.13, 0.09, 0.09, 0.14, 0.07, 0.42, 0.43, 0.19, 0.16, 0.18, 0.14, 0.31, 0.33], "other_optical_frequencies_cm-1": [], "highest_polar_longitudinal_frequency_cm-1": 333}, "structure": {"cell": {"a": 5.995, "b": 6.001, "c": 7.109, "alpha": 113.42, "beta": 114.85, "gamma": 91.76}, "sites": [["Zn", "1a", 0, 0, 0], ["In", "1a", 0.4643, 0.4659, 0.9935], ["Ga", "1a", 0.6971, 0.2379, 0.473], ["Te", "1a", 0.0894, 0.6189, 0.7099], ["Te", "1a", 0.581, 0.062, 0.7119], ["Te", "1a", 0.8795, 0.8778, 0.2706], ["S", "1a", 0.3517, 0.3422, 0.2478]], "relaxed_in": "r²SCAN+rVV10", "starting_structure": "a calculated one from the Open Quantum Materials Database"}, "ground_state": {"method": "r²SCAN+rVV10", "program": "dft", "energy_above_hull_meV_per_atom": 39, "magnetic_order": "none"}, "notes_on_the_results": {"notes": ["Of the 3.11 that the ions add to the mean permittivity, 0.43 comes from the vibration at 175 cm⁻¹ (kinetic energy 35% Te, 35% In and 24% Zn), 0.42 from that at 172 cm⁻¹ (50% Te and 42% In) and 0.33 from that at 313 cm⁻¹ (79% S and 20% Ga). The lowest vibration that adds 0.1 or more is at 66 cm⁻¹ (59% Te, 17% In and 15% Ga), and adds 0.22. The polar vibrations' mean frequency, weighted by what each adds and taken over inverse squares, is 141 cm⁻¹. That leaves out those under 66 cm⁻¹, which together add only 0.09.", "The lowest optical vibration's kinetic energy is 60% Te, 23% In and 11% Zn, and the highest one's 79% S and 20% Ga."]}, "run_times": {"this_property": ["r²SCAN+rVV10 finite-difference Γ-point phonons with their ground state (7 atoms, 96 k-points): 2.3 min on 16 vCPUs (AMD EPYC).", "r²SCAN DFPT permittivity and Born charges with their ground state (7 atoms, 96 k-points, 294-point k-mesh for the density and further k-points of its own for the field's response): 78 s on 16 vCPUs (AMD EPYC).", "Together these used 58 vCPU-minutes."]}}